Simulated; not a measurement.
{"formula": "Ba2LaF8", "space_group": "Immm", "property": "relaxed structure and formation energy", "method": {"name": "r²SCAN", "program": "dft", "known_error": "On oxides and halides in our tests, it missed measured formation enthalpies by 0.07 eV per atom and volumes by 1% on average. Its competing phases and elements may have used one too. Put on one zero, their energies agreed within 0.13 meV per atom in nine of ten, but about one magnetic run in fifty ended in another state."}, "notes": ["The hull is built from a list of measured and predicted phases of these elements, in the same method. Most of those were relaxed by a learned potential and then loosely by DFT, which in a few left the potential's cell as it was.", "The states at the Fermi level are averaged over about 0.1 eV.", "A label such as F1 counts that element's sites, in the structure's order.", "The formation energy is relative to bcc Ba, double hcp La and F₂ molecules.", "Our list of phases has no other structure of this formula, so none was compared.", "Without a U, r²SCAN can turn an insulating oxide or halide with moments into a metal.", "r²SCAN can give a metal moments that are too large, or that the real one lacks, and can choose the wrong order."], "caution": "Some of these results are doubtful; see the notes after them.", "values": {"formation_energy_eV_per_atom": -3.877, "energy_above_hull_meV_per_atom": 59, "cohesive_energy_eV_per_atom": 5.24, "band_gap_eV": 0.0, "states_at_fermi_level_per_eV_per_atom": 0.44, "unenhanced_sommerfeld_coefficient_mJ_per_K2_per_mol_of_atoms": 1.03, "density_g_per_cm3": 5.54, "volume_Å3_per_atom": 15.41, "magnetic_order": "ferromagnetic", "kind_of_order_is_decided_in_this_method": false, "net_moment_μB_per_formula_unit": 1.0, "dimensions_of_bonding": 3, "is_polar": false, "nearest_neighbours_Å": {"La–F": 2.37, "Ba–F": 2.68, "F–F": 2.7}, "neighbours": {"Ba": "12 F at 2.68 to 2.98 Å [BaF₁₂ anticuboctahedron]", "La": "8 F (4 at 2.37 and 4 at 2.59 Å) [LaF₈ cube; 4 more F at 3.22 Å]", "F1": "2 La at 2.59 Å and 2 Ba at 2.81 Å", "F2": "8 F (4 at 2.70 and 4 at 2.75 Å) and 4 Ba (2 at 2.85 and 2 at 2.98 Å)", "F3": "1 La at 2.37 Å and 3 Ba (2 at 2.68 and 1 at 2.81 Å)"}, "lowest_mixture_of_other_formulas": [{"formula": "Ba4La3F17", "space_group": "P1", "share_of_atoms": 0.727, "formation_energy_eV_per_atom": -4.361, "structure_is_by_analogy": true}, {"formula": "BaF2", "space_group": "Fm-3m", "share_of_atoms": 0.182, "formation_energy_eV_per_atom": -4.183, "structure_is_from": "the Materials Project"}, {"formula": "F2", "space_group": "C2/c", "share_of_atoms": 0.091, "formation_energy_eV_per_atom": -0.048, "structure_is_from": "the Materials Project"}], "energy_above_that_mixture_meV_per_atom": 59}, "structure": {"cell": {"a": 4.425, "b": 5.963, "c": 12.85}, "sites": [["Ba", "4i", 0, 0, 0.3222], ["La", "2a", 0, 0, 0], ["F", "4h", 0, 0.2744, 0.5], ["F", "4j", 0.5, 0, 0.1824], ["F", "8l", 0, 0.2586, 0.1396]], "relaxed_in": "r²SCAN", "before_relaxation": {"source": "a calculated one from the Alexandria database", "space_group": "C2/m", "cell": {"a": 15.031, "b": 4.382, "c": 6.129, "beta": 113.46}, "sites": [["Ba", "4i", 0.3311, 0, 0.3188], ["La", "2a", 0, 0, 0], ["F", "4i", 0.1064, 0, 0.409], ["F", "4i", 0.1491, 0, 0.9479], ["F", "4i", 0.2815, 0, 0.7027], ["F", "4i", 0.4901, 0, 0.2056]]}}, "notes_on_the_results": {"notes": ["DFT reaches this structure both by itself and after a learned potential has taken the relaxation's first steps. No distortion of lower symmetry was looked for, except any that an order of spins or orbitals brings, so the crystal may be unstable against one.", "The crystal's relaxation began in space group C2/m with 11 atoms in the primitive cell, and ended within 0.03 Å of the higher symmetry of space group Immm.", "The magnetic order is undecided, since the lowest states are too close to rank with confidence.", "Any gap is under 0.05 eV. Its Fermi level lies about 0.2 eV below a gap of about 6.6 eV, with 1 hole between them for every 11 atoms."]}, "run_times": {"relaxation_and_ground_state": ["The learned potential PET-MAD, first guess at the structure, which DFT may not use (11 atoms): 16 s on 4 vCPUs (AMD EPYC).", "r²SCAN single point, 3 runs (11 atoms): from 12 s to 21 s (both of those: 48 k-points, spin-polarised) on 4 vCPUs (AMD EPYC), summing to 45 s.", "r²SCAN single point, 21 runs (spin-polarised): from 8 s (11 atoms, 200 k-points, light settings) to 27 s (22 atoms, 288 k-points) on 16 vCPUs (AMD EPYC), summing to 4.9 min.", "r²SCAN relaxation, 8 runs: from 12 s (11 atoms, 72 k-points, spin-polarised, 10 steps) to 55 s (11 atoms, 576 k-points, spin-polarised, 2 steps) on 16 vCPUs (AMD EPYC), summing to 3.6 min.", "r²SCAN single point with band energies, 2 runs (11 atoms, 576 k-points, spin-polarised): 24 s (bands at 20 k-points) and 38 s (bands at 339 k-points) on 16 vCPUs (AMD EPYC).", "Together these used 2.6 vCPU-hours."]}}